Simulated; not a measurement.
{"formula": "MgNiF5", "space_group": "P2_1/c", "property": "lattice thermal conductivity", "of": {"temperature_K": 600}, "method": {"name": "the phonons' Boltzmann equation with three-phonon, four-phonon and isotope scattering but none by spins, and wave-like tunnelling between branches, on forces from r²SCAN+U", "program": "The DFT code, phono3py 4.13 and FourPhonon 1.3, with our own scripts for the force constants", "known_error": "In our test of r²SCAN near 300 K on 7 crystals with such strongly damped phonons, it was typically a factor of 1.4 from the measured value, and mostly too low. None of those was a metal or a magnet, or held hydrogen."}, "notes": ["The crystal is taken as perfectly ordered, and any mixing of its elements on one kind of site, as in a solid solution, would usually lower the conductivity, and greatly if their masses differ widely.", "The conductivity is a mean over directions, for the perfect lattice as it is at 0 K, whether or not that survives to this temperature.", "The force constants were fitted to the forces in 70 randomly displaced supercells, with Born charges found by perturbation theory with PBEsol+U, on the crystal as relaxed in that, with a U of 6.2 eV on Ni.", "The forces are those of the antiferromagnetic state that was calculated, at 0 K. Heat that the spins carry is left out, and so is their scattering of phonons. That scattering would lower the lattice's part, above all where the spins are disordered. In our test at 300 K, MnF₂, MnO and MnTe, and NiO and Fe₂O₃ with a U, came out at 0.7 to 1.4 times their measured conductivities, but Cr₂O₃ at 3.4 times.", "The strongest bonds set the cubic forces' share, which says little of a loosely held atom.", "The carriers' medians are weighted by the heat that each mode carries, and that of the free path needn't be the product of the other two. These medians follow whichever modes still carry the heat, so more scattering can raise them.", "Branches are counted from the lowest at each wavevector.", "The phonons' mesh has 225 wavevectors, and a listed mode's share of the heat is that of all its equivalent wavevectors together. The modes nearest Γ also stand for the longer waves that the mesh misses, so their shares, and those of the lowest frequencies, depend on the mesh. The four-phonon rates are sampled at random, so the lifetime and share of a mode that is scattered mostly that way can be far off.", "Tunnelling between branches is in the conductivity, and is left out of the shares of the heat and of the medians.", "An element's sites are numbered in the order in which the structure lists them.", "The heat capacity and the diffusivity too are the vibrations' alone.", "Wavevectors q are in the reciprocal axes of the conventional cell.", "The remaining notes are on the crystal's structure and ground state.", "In our tests on five chlorides and bromides, the gap in r²SCAN with a U was up to 1.5 eV too narrow. We have tested no fluoride, whose gap may be several eV too narrow.", "r²SCAN+U can choose the wrong magnetic order, or give one to a crystal that really has none."], "caution": "Some of these results are doubtful; see the notes after them.", "values": {"conductivity_W_per_m_K": 2.1, "conductivity_by_axis_W_per_m_K": {"a": 2.1, "b": 2.5, "c": 1.7}, "isotopically_pure_conductivity_W_per_m_K": 2.1, "conductivity_in_100_nm_grains_W_per_m_K": 1.9, "conductivity_by_axis_within_one_100_nm_grain_W_per_m_K": {"a": 1.9, "b": 2.3, "c": 1.6}, "frequency_below_which_heat_is_carried_in_100_nm_grains_cm-1": {"50%": 66, "90%": 255}, "percent_of_heat_by_the_lowest_three_branches_in_100_nm_grains": 67, "lattice_thermal_diffusivity_mm2_per_s": 0.6, "isochoric_heat_capacity_MJ_per_m3_K": 3.48, "heat_carriers": {"median_free_path_nm": 9.4, "median_speed_km_per_s": 3.0, "median_lifetime_ps": 2.6, "percent_of_heat_capacity_that_carries_half_the_heat": 0.53}, "frequency_below_which_heat_is_carried_cm-1": {"50%": 58, "90%": 224}, "percent_of_heat_by_frequency_cm-1": {"0 to 50": 39, "50 to 100": 37, "100 to 150": 9, "150 to 200": 5, "200 to 250": 2, "250 to 300": 2, "300 to 350": 2, "over 350": 4}, "percent_of_heat_by_branch": {"1": 28, "2": 23, "3": 21, "4": 2, "5": 1, "6": 1, "7 to 84": 23}, "modes_that_carry_the_most_heat": [{"branch": 3, "at": "q = (0, 1/5, 0)", "equivalent_wavevectors": 2, "frequency_cm-1": 47, "speed_km_per_s": 6.4, "lifetime_ps": 8.9, "percent_of_heat": 5.6}, {"branch": 1, "at": "q = (1/9, 0, 0)", "equivalent_wavevectors": 2, "frequency_cm-1": 23, "speed_km_per_s": 2.8, "lifetime_ps": 23, "percent_of_heat": 3.2}, {"branch": 1, "at": "q = (0, 0, 1/5)", "equivalent_wavevectors": 2, "frequency_cm-1": 29, "speed_km_per_s": 3.2, "lifetime_ps": 12, "percent_of_heat": 2.7}, {"branch": 1, "at": "q = (1/9, 1/5, −1/5)", "equivalent_wavevectors": 4, "frequency_cm-1": 37, "speed_km_per_s": 3.2, "lifetime_ps": 7.2, "percent_of_heat": 2.3}, {"branch": 3, "at": "q = (1/9, 0, 0)", "equivalent_wavevectors": 2, "frequency_cm-1": 42, "speed_km_per_s": 4.9, "lifetime_ps": 5.3, "percent_of_heat": 2.3}, {"branch": 1, "at": "q = (1/9, 1/5, 0)", "equivalent_wavevectors": 4, "frequency_cm-1": 31, "speed_km_per_s": 2.8, "lifetime_ps": 9.6, "percent_of_heat": 2.3}, {"branch": 1, "at": "q = (0, 1/5, 1/5)", "equivalent_wavevectors": 4, "frequency_cm-1": 38, "speed_km_per_s": 3.4, "lifetime_ps": 6.0, "percent_of_heat": 2.2}, {"branch": 3, "at": "q = (0, 1/5, 1/5)", "equivalent_wavevectors": 4, "frequency_cm-1": 66, "speed_km_per_s": 5.2, "lifetime_ps": 2.5, "percent_of_heat": 2.1}], "heat_capacity_weighted_anharmonic_linewidth_percent_of_frequency": 6.8, "cubic_forces_at_classical_thermal_displacements_percent_of_harmonic": 25, "four_phonon_percent_of_heat_carrying_phonons_scattering": 16, "tunnelling_percent_of_conductivity": 43}, "structure": {"cell": {"a": 4.872, "b": 9.286, "c": 7.429, "beta": 110.76}, "sites": [["Mg", "4e", 0.0326, 0.0141, 0.2338], ["Ni", "4e", 0.383, 0.2427, 0.625], ["F", "4e", 0.0711, 0.1243, 0.599], ["F", "4e", 0.1407, 0.1093, 1.0094], ["F", "4e", 0.3034, 0.6436, 0.3444], ["F", "4e", 0.3353, 0.1686, 0.3623], ["F", "4e", 0.3855, 0.5997, 0.7556]], "relaxed_in": "r²SCAN+U (U = 2.4 eV on Ni)", "starting_structure": "a calculated one from the Materials Project"}, "ground_state": {"method": "r²SCAN+U", "program": "dft", "energy_above_hull_meV_per_atom": 44, "magnetic_order": "antiferromagnetic"}, "notes_on_the_results": {"notes": ["The conductivity would be 12% higher without four-phonon scattering, and unchanged in the relaxation-time approximation.", "Our own correction for the longest sound waves, which phono3py's mesh samples poorly, gives 10% of the conductivity.", "The grains' walls are taken to scatter every phonon. The conductivity in grains includes 0.88 W/(m K) of tunnelling, which was calculated again with the walls' scattering added to the modes' widths. The values by axis within one grain include tunnelling.", "Tunnelling isn't calculated again for the mean values without four-phonon scattering and with one isotope of each element, but is held at 0.88 W/(m K).", "By the fitted force constants, the lowest optical mode at Γ is 79 cm⁻¹, moving the atoms mostly along c, with 65% of its kinetic energy on F (26% on F5 and 13% on F4) and 33% on Ni; and the lowest mode of the waves that double the cell, at q = (0, 1/2, 0), is 53 cm⁻¹, moving the atoms mostly along c, with 56% of its kinetic energy on F (14% on F5 and 12% on F1), 33% on Ni and 10% on Mg. A mode can be low because its atoms are heavy, so these shares needn't show which atom is held most loosely.", "At 600 K its phonons are strongly damped. Heat then also shifts their frequencies, which is left out, and can change the value by a third or more.", "A separate calculation of its harmonic spectrum, by frozen waves, found no imaginary mode at its own wavevectors."]}, "run_times": {"this_property": ["Drawing of randomly displaced supercells: 3 s on 4 vCPUs (Intel Xeon).", "r²SCAN+U single point, 74 runs (spin-polarised): from 73 s (112 atoms, 4 k-points) to 41 min (140 atoms, 12 k-points) on 16 vCPUs, summing to 5.1 h.", "PBEsol+U single point, 3 runs (28 atoms, spin-polarised): from 16 s to 50 s (both of those: 36 k-points) on 16 vCPUs (Intel Xeon), summing to 1.9 min.", "PBEsol+U search for the lowest filling of the orbitals (28 atoms, 12 k-points, spin-polarised, light settings): 2.5 min on 4 vCPUs (Intel Xeon).", "PBEsol+U relaxation (28 atoms, 36 k-points, spin-polarised, 5 steps): 30 s on 16 vCPUs (Intel Xeon).", "PBEsol+U single point with band energies, 3 runs (28 atoms, 120 k-points, spin-polarised): from 16 s (bands at 15 k-points) to 62 s (bands at 134 k-points) on 16 vCPUs, summing to 2.3 min.", "PBEsol+U DFPT permittivity and Born charges with their ground state (28 atoms, 48 k-points, further k-points of its own for the field's response, spin-polarised): 2.9 min on 16 vCPUs (Intel Xeon).", "phono3py and FourPhonon, phonon Boltzmann transport with three-phonon scattering and randomly sampled four-phonon processes, after a fit of force constants to given forces (28 atoms, 225 three-phonon q-points): 8.4 min on 16 vCPUs (Intel Xeon).", "Together these used 86 vCPU-hours."]}}